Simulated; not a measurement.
{"material": "amorphous Hf₀.₇Al₀.₃O₁.₈₅ on GaAs", "family": "amorphous insulators on silicon, germanium and other cubic channels", "design": {"channel": "GaAs", "host": "Hf", "guest": "Al", "share": 0.3, "nitrogen": 0}, "what": "one cell of amorphous Hf₀.₇Al₀.₃O₁.₈₅", "formula": "Al12Hf28O74", "method": "Quenched from the melt with the learned potential PET-MAD, which also gave the vibrations, and relaxed with its cell in r²SCAN (our DFT code). The gap with vibrations is from one snapshot, so its difference from the gap at rest is noisy. A gap is at Γ. It passes over one filled level for every 20 anions, and up to as many empty ones that are spread over fewer than ten atoms. The optical permittivity is from r²SCAN in VASP.", "check_against_measurements": {"summary": "This method failed its check, against internal photoemission from one group on 12 channels and photoemission from seven groups on silicon. Between channels, a change in the insulator's conduction edge over the channel's valence edge was 0.68 eV off (root mean square), where 0.5 was allowed and predicting no change gives 0.70. A change of insulator was 0.69 eV off for electrons, against 0.64, and 0.87 for holes, against 0.92. Without silica, both were about twice as far off as predicting no change. Against internal photoemission, the conduction edges of insulators other than silica lay 0.5 eV too low on silicon, on average, and 0.5 eV too high on germanium. Barriers for holes were 0.7 eV too high on average, and Al₂O₃'s and HfO₂'s on silicon 0.9 to 2.3 eV too high. Nine of the alloy channels weren't compared, SiGe among them. The channel's gap, which the barrier for electrons subtracts, is unchecked, as are the density, the permittivity and the bonds.", "properties": {}}, "caveats": ["By our own rule, a cell is partly crystallised if its cations' strongest Bragg peak is over half a perfect crystal's. Glassy ones have 0.15 to 0.4 of it, and some lie between.", "The hybrid's gaps of these glasses can miss those of real films by about 2 eV either way. Silica's is 9.9 eV against a measured 8.9 (Afanas'ev and Stesmans, 2000)."], "quench_ps": 14.4, "partly_crystallised": false, "density_g_cm3": 7.674, "optical_permittivity_zz": 3.782, "gap_ev": {"r2scan": 4.682, "hse06": 5.761, "dielectric_dependent_pbe0": 6.656, "dielectric_dependent_pbe0_with_vibrations": 6.256}, "cations": {"Al": {"anions_around": 4.583, "median_bond_angstrom": 1.798}, "Hf": {"anions_around": 6.679, "median_bond_angstrom": 2.116}}, "largest_force_left_ev_angstrom": 0.05, "structure_from_learned_potential": {"lattice_angstrom": [[11.215, 0.0, 0.0], [0.0, 11.215, 0.0], [0.0, 0.0, 11.215]], "sites_fractional": [["Al", 0.5991, 0.8543, 0.4771], ["O", 0.2151, 0.6864, 0.0263], ["O", 0.7892, 0.0358, 0.027], ["O", 0.6972, 0.4483, 0.3526], ["O", 0.881, 0.5404, 0.9325], ["O", 0.1523, 0.8997, 0.159], ["Al", 0.5684, 0.0589, 0.3143], ["Al", 0.0585, 0.9465, 0.3018], ["O", 0.009, 0.6465, 0.7351], ["Hf", 0.597, 0.9915, 0.0151], ["O", 0.7888, 0.4524, 0.1294], ["O", 0.3304, 0.1311, 0.5506], ["Hf", 0.3214, 0.1364, 0.9485], ["Hf", 0.8313, 0.7172, 0.7014], ["O", 0.4135, 0.087, 0.3097], ["O", 0.4936, 0.1442, 0.9962], ["O", 0.635, 0.4783, 0.7896], ["Hf", 0.3646, 0.7302, 0.4671], ["O", 0.9615, 0.5968, 0.1377], ["O", 0.4703, 0.8513, 0.5689], ["Hf", 0.531, 0.7601, 0.1882], ["Al", 0.9673, 0.4567, 0.0471], ["O", 0.5478, 0.6937, 0.4302], ["O", 0.4091, 0.2525, 0.8084], ["Al", 0.7252, 0.4355, 0.6669], ["Hf", 0.548, 0.8767, 0.7319], ["O", 0.0791, 0.1778, 0.0136], ["O", 0.2502, 0.2876, 0.3132], ["O", 0.8966, 0.3216, 0.9737], ["O", 0.2926, 0.6516, 0.6219], ["O", 0.7754, 0.0469, 0.3729], ["O", 0.0019, 0.9884, 0.4452], ["O", 0.0309, 0.9744, 0.9191], ["O", 0.4748, 0.5834, 0.2034], ["Hf", 0.2675, 0.2598, 0.6931], ["Hf", 0.7119, 0.6203, 0.4157], ["O", 0.6924, 0.6559, 0.227], ["O", 0.954, 0.7769, 0.5528], ["O", 0.2539, 0.4717, 0.1562], ["Hf", 0.8159, 0.091, 0.1971], ["Hf", 0.5212, 0.606, 0.8746], ["O", 0.0947, 0.9471, 0.6685], ["Hf", 0.7478, 0.2201, 0.4427], ["O", 0.0583, 0.2834, 0.781], ["O", 0.6564, 0.5791, 0.9967], ["O", 0.5865, 0.3678, 0.029], ["Hf", 0.2233, 0.5017, 0.5552], ["Al", 0.1065, 0.0274, 0.0632], ["O", 0.8199, 0.7544, 0.8801], ["O", 0.2085, 0.8125, 0.8022], ["Al", 0.5257, 0.275, 0.9147], ["Hf", 0.3918, 0.2437, 0.4089], ["Hf", 0.135, 0.7631, 0.641], ["Hf", 0.8, 0.6779, 0.0527], ["O", 0.3362, 0.356, 0.5468], ["Hf", 0.8822, 0.4214, 0.2881], ["O", 0.4349, 0.741, 0.7947], ["O", 0.6681, 0.2512, 0.8478], ["Hf", 0.9704, 0.2833, 0.6107], ["Hf", 0.3404, 0.8123, 0.9339], ["Al", 0.1541, 0.9648, 0.8168], ["O", 0.0271, 0.7866, 0.3026], ["Hf", 0.0706, 0.7376, 0.1256], ["O", 0.855, 0.8989, 0.71], ["O", 0.0513, 0.44, 0.5932], ["O", 0.6347, 0.0775, 0.176], ["O", 0.8771, 0.1199, 0.8162], ["O", 0.5752, 0.9042, 0.332], ["O", 0.362, 0.7955, 0.2933], ["O", 0.8649, 0.3994, 0.7364], ["O", 0.8478, 0.1325, 0.5805], ["O", 0.1203, 0.6386, 0.4881], ["O", 0.4578, 0.9472, 0.8775], ["O", 0.3818, 0.517, 0.9177], ["O", 0.4498, 0.9194, 0.1107], ["O", 0.1054, 0.4741, 0.9597], ["Hf", 0.725, 0.1302, 0.7263], ["O", 0.4716, 0.3731, 0.2843], ["O", 0.2365, 0.8528, 0.5162], ["Hf", 0.854, 0.9451, 0.5313], ["Hf", 0.1793, 0.0306, 0.5278], ["O", 0.6727, 0.9883, 0.8373], ["O", 0.4676, 0.7158, 0.0187], ["O", 0.2399, 0.9683, 0.9632], ["O", 0.9889, 0.0402, 0.1921], ["O", 0.6695, 0.8272, 0.0729], ["O", 0.6922, 0.2929, 0.606], ["O", 0.0197, 0.3727, 0.1807], ["O", 0.2298, 0.1052, 0.7888], ["O", 0.7994, 0.2529, 0.2613], ["O", 0.5767, 0.1862, 0.4116], ["O", 0.194, 0.0143, 0.3502], ["Al", 0.9938, 0.6922, 0.4232], ["Hf", 0.7433, 0.4143, 0.9326], ["O", 0.2473, 0.1087, 0.1294], ["O", 0.657, 0.9853, 0.6001], ["O", 0.7557, 0.5698, 0.5888], ["O", 0.897, 0.3304, 0.4483], ["Hf", 0.1848, 0.289, 0.1479], ["O", 0.2187, 0.4386, 0.7321], ["Hf", 0.0397, 0.4749, 0.7859], ["Al", 0.2531, 0.5246, 0.0056], ["Hf", 0.8603, 0.9314, 0.8987], ["Al", 0.9791, 0.212, 0.8985], ["O", 0.8917, 0.585, 0.3748], ["O", 0.7492, 0.7997, 0.4798], ["O", 0.6518, 0.7371, 0.7311], ["O", 0.2878, 0.3, 0.005], ["Al", 0.3622, 0.4896, 0.2683], ["O", 0.1163, 0.1968, 0.5747], ["O", 0.325, 0.5572, 0.4042], ["Hf", 0.6072, 0.4635, 0.1866], ["Hf", 0.3178, 0.9636, 0.2283], ["O", 0.9299, 0.8159, 0.0583]]}, "structure_after_r2scan": {"lattice_angstrom": [[11.322, 0.069, 0.144], [0.069, 11.177, -0.091], [0.144, -0.091, 11.127]], "sites_fractional": [["Al", 0.5998, 0.8605, 0.4822], ["O", 0.2146, 0.6826, 0.0195], ["O", 0.7897, 0.0353, 0.0284], ["O", 0.6964, 0.4492, 0.3549], ["O", 0.8849, 0.5361, 0.9291], ["O", 0.1545, 0.8983, 0.1577], ["Al", 0.5623, 0.0586, 0.3146], ["Al", 0.0605, 0.9468, 0.3021], ["O", 0.0063, 0.6465, 0.7332], ["Hf", 0.5995, 0.9951, 0.0204], ["O", 0.792, 0.4517, 0.1304], ["O", 0.3303, 0.1316, 0.5488], ["Hf", 0.33, 0.1262, 0.9439], ["Hf", 0.8292, 0.7166, 0.7004], ["O", 0.4105, 0.0877, 0.3095], ["O", 0.4977, 0.1469, 0.9969], ["O", 0.6377, 0.4794, 0.7921], ["Hf", 0.3672, 0.7296, 0.4683], ["O", 0.961, 0.6006, 0.1323], ["O", 0.4695, 0.8521, 0.5739], ["Hf", 0.5324, 0.7615, 0.1893], ["Al", 0.9662, 0.4545, 0.0486], ["O", 0.5477, 0.6938, 0.432], ["O", 0.4141, 0.2464, 0.8042], ["Al", 0.7253, 0.435, 0.6661], ["Hf", 0.5457, 0.8781, 0.7363], ["O", 0.0813, 0.181, 0.0158], ["O", 0.2535, 0.2924, 0.3091], ["O", 0.8967, 0.319, 0.9751], ["O", 0.2854, 0.6513, 0.6204], ["O", 0.7797, 0.0429, 0.3754], ["O", 0.0035, 0.9881, 0.4477], ["O", 0.0297, 0.982, 0.9198], ["O", 0.4757, 0.5856, 0.2013], ["Hf", 0.272, 0.2587, 0.6931], ["Hf", 0.7111, 0.6223, 0.4173], ["O", 0.6915, 0.6569, 0.2286], ["O", 0.9519, 0.7763, 0.55], ["O", 0.257, 0.473, 0.1519], ["Hf", 0.8169, 0.0869, 0.2001], ["Hf", 0.5268, 0.6104, 0.8759], ["O", 0.0912, 0.9484, 0.6693], ["Hf", 0.745, 0.2178, 0.446], ["O", 0.0538, 0.2815, 0.7809], ["O", 0.6604, 0.5807, 0.9989], ["O", 0.587, 0.3707, 0.0311], ["Hf", 0.2204, 0.5, 0.5542], ["Al", 0.108, 0.0301, 0.0641], ["O", 0.824, 0.753, 0.8792], ["O", 0.2036, 0.8115, 0.799], ["Al", 0.5217, 0.2802, 0.9172], ["Hf", 0.3927, 0.2487, 0.4043], ["Hf", 0.1298, 0.7624, 0.6382], ["Hf", 0.8015, 0.6793, 0.052], ["O", 0.3379, 0.3571, 0.5466], ["Hf", 0.8801, 0.4172, 0.2914], ["O", 0.4327, 0.7392, 0.792], ["O", 0.6663, 0.2532, 0.85], ["Hf", 0.971, 0.2811, 0.6101], ["Hf", 0.3334, 0.8069, 0.929], ["Al", 0.1529, 0.9657, 0.8152], ["O", 0.0263, 0.7867, 0.3003], ["Hf", 0.0684, 0.7388, 0.1207], ["O", 0.8508, 0.8993, 0.7097], ["O", 0.0491, 0.438, 0.5943], ["O", 0.6365, 0.0802, 0.1799], ["O", 0.8744, 0.1189, 0.8192], ["O", 0.5776, 0.9054, 0.3354], ["O", 0.366, 0.7984, 0.2948], ["O", 0.8608, 0.3955, 0.7358], ["O", 0.8456, 0.1318, 0.5833], ["O", 0.1165, 0.6345, 0.4846], ["O", 0.4491, 0.9515, 0.8787], ["O", 0.3884, 0.5171, 0.9147], ["O", 0.4569, 0.926, 0.1167], ["O", 0.1069, 0.4686, 0.9603], ["Hf", 0.7243, 0.1289, 0.7316], ["O", 0.4734, 0.3759, 0.2831], ["O", 0.2362, 0.8512, 0.5146], ["Hf", 0.8544, 0.9444, 0.5302], ["Hf", 0.1812, 0.0307, 0.5292], ["O", 0.6703, 0.9877, 0.8405], ["O", 0.4667, 0.7225, 0.018], ["O", 0.2367, 0.966, 0.9608], ["O", 0.9908, 0.0402, 0.1932], ["O", 0.6717, 0.8274, 0.0737], ["O", 0.6875, 0.2933, 0.607], ["O", 0.0208, 0.3753, 0.1825], ["O", 0.2324, 0.1027, 0.7859], ["O", 0.7992, 0.2499, 0.2624], ["O", 0.5756, 0.186, 0.4111], ["O", 0.1928, 0.0163, 0.3505], ["Al", 0.9933, 0.6894, 0.4193], ["Hf", 0.7455, 0.4115, 0.9326], ["O", 0.2492, 0.1083, 0.1268], ["O", 0.6535, 0.9843, 0.601], ["O", 0.7556, 0.5701, 0.5902], ["O", 0.8927, 0.3278, 0.4507], ["Hf", 0.1877, 0.2918, 0.1431], ["O", 0.2147, 0.4378, 0.7315], ["Hf", 0.0335, 0.4741, 0.7882], ["Al", 0.2548, 0.5196, 0.9987], ["Hf", 0.8625, 0.9317, 0.8981], ["Al", 0.9805, 0.2068, 0.9001], ["O", 0.8902, 0.5851, 0.3721], ["O", 0.7473, 0.7992, 0.4829], ["O", 0.6501, 0.7368, 0.7424], ["O", 0.296, 0.2959, 0.0005], ["Al", 0.3633, 0.491, 0.2636], ["O", 0.1188, 0.1979, 0.5736], ["O", 0.3254, 0.558, 0.4027], ["Hf", 0.6101, 0.4668, 0.188], ["Hf", 0.3169, 0.964, 0.2274], ["O", 0.9306, 0.8191, 0.0558]]}, "run_times": ["r²SCAN and HSE06 on the channel's crystal in our DFT code (8 atoms): 46 s on 16 vCPUs (Intel Xeon).", "melt, quench and vibrations of the glass with PET-MAD, 6 runs (114 atoms): 2,317 to 2,909 s each on 4 vCPUs (AMD EPYC).", "r²SCAN relaxation of the glass in our DFT code, 6 runs (114 atoms): 196 to 564 s each on 16 vCPUs (AMD EPYC, Intel Xeon).", "levels of the glass in our DFT code, once with HSE06 and twice with dielectric-dependent PBE0, 6 runs (114 atoms): 466 to 752 s each on 16 vCPUs (AMD EPYC).", "melt and quench of the insulator on the channel with PET-MAD, 10 runs (234 atoms): 671 to 1,952 s each on 16 vCPUs (AMD EPYC, Intel Xeon).", "r²SCAN relaxation of the stack in our DFT code, 10 runs (234 atoms): 262 to 529 s each on 16 vCPUs (AMD EPYC, Intel Xeon)."]}